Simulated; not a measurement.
{"formula": "Cr3Ti4(PO4)6", "space_group": "P-1", "property": "magnetic ground state among collinear orders", "method": {"name": "r²SCAN+U (U = 1 eV on Cr and 1.4 eV on Ti)", "program": "dft", "known_error": "On oxides and halides with a U in our tests, it told rightly whether a magnet has a net moment or is an antiferromagnet in 158 of 184, missed measured ordered moments by 0.3 μB on average, and gave an order to 10 of 11 that really have none. Its competing phases and elements may have used one too. Put on one zero, their energies agreed within 0.13 meV per atom in nine of ten, but about one magnetic run in fifty ended in another state."}, "notes": ["The moments are spins alone, and a site's is that within a sphere whose radius is about 0.4 of its atom's shortest bond.", "A label such as Cr1 counts that element's sites, in the structure's order.", "In our tests on oxides, the gap in r²SCAN with a U missed measured ones by 0.5 eV on average, and was about as often too wide as too narrow."], "caution": "Some of these results are doubtful; see the notes after them.", "structure": {"cell": {"a": 6.38, "b": 8.105, "c": 9.475, "alpha": 105.95, "beta": 106.82, "gamma": 101.64}, "sites": [["Cr", "1a", 0, 0, 0], ["Cr", "2i", 0.2589, 0.8023, 0.2663], ["Ti", "2i", 0.0365, 0.7079, 0.5176], ["Ti", "2i", 0.3887, 0.4584, 0.1202], ["P", "2i", 0.1012, 0.5997, 0.84], ["P", "2i", 0.2259, 0.1412, 0.7698], ["P", "2i", 0.4107, 0.2412, 0.3784], ["O", "2i", 0.0241, 0.1924, 0.6714], ["O", "2i", 0.0823, 0.5583, 0.666], ["O", "2i", 0.1247, 0.7914, 0.9266], ["O", "2i", 0.1167, 0.5286, 0.1618], ["O", "2i", 0.1988, 0.9452, 0.698], ["O", "2i", 0.2221, 0.189, 0.9398], ["O", "2i", 0.2601, 0.2958, 0.471], ["O", "2i", 0.308, 0.5415, 0.9228], ["O", "2i", 0.3011, 0.048, 0.2625], ["O", "2i", 0.3498, 0.7284, 0.5025], ["O", "2i", 0.4341, 0.3611, 0.2793], ["O", "2i", 0.4567, 0.2581, 0.7746]], "relaxed_in": "r²SCAN+U (U = 1 eV on Cr and 1.4 eV on Ti)", "starting_structure": "a calculated one from the Materials Project"}, "values": {"magnetic_order": "antiferromagnetic", "kind_of_order_is_decided_in_this_method": true, "net_moment_μB_per_formula_unit": 0.0, "site_moments_μB": {"Cr1": [3.18, -3.18], "Cr2": [3.05, -3.05], "Ti1": [0.69, -0.69], "Ti2": [0.67, -0.67]}, "list_of_orders": [{"order": "the ground state's order (spins opposed in none of the Ti2–Ti2 pairs at 3.16 Å, all of the Cr2–Ti2 pairs at 3.16 Å and all of the Cr1–Cr2 pairs at 3.53 Å)", "energy_meV_per_magnetic_atom": -8.2}, {"order": "spins opposed in all of the Ti2–Ti2 pairs at 3.16 Å, all of the Cr2–Ti2 pairs at 3.16 Å and all of the Cr1–Cr2 pairs at 3.53 Å", "energy_meV_per_magnetic_atom": -7.6}, {"order": "spins opposed in none of the Ti2–Ti2 pairs at 3.16 Å, all of the Cr2–Ti2 pairs at 3.16 Å and none of the Cr1–Cr2 pairs at 3.53 Å", "energy_meV_per_magnetic_atom": -7.4}, {"order": "Cr opposed to Ti (spins opposed in none of the Ti2–Ti2 pairs at 3.16 Å, all of the Cr2–Ti2 pairs at 3.16 Å and none of the Cr1–Cr2 pairs at 3.53 Å)", "energy_meV_per_magnetic_atom": -3.1}, {"order": "parallel spins", "energy_meV_per_magnetic_atom": 0}]}, "ground_state": {"method": "r²SCAN+U", "program": "dft", "energy_above_hull_meV_per_atom": 21}, "notes_on_the_results": {"notes": ["By their coarse meshes of k-points, the list's energies can be several meV off.", "Spins are opposed in all of the Cr2–Ti2 pairs at 3.14 Å and in none of the Ti2–Ti2 pairs at 3.16 Å.", "This is the lowest state found from 36 collinear starts. The list's distances and energies, per Cr or Ti atom, are from rougher runs with fewer k-points, on the structure relaxed from parallel spins. With the two compared states relaxed and with the full k-points, this state lies 9.6 meV per Cr or Ti atom below parallel spins. The list leaves out further states, from −6.0 up.", "The electrons with a U may settle in several states, and this is the lowest that a search found in this cell."]}}